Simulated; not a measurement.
{"formula": "CsCaAsS4", "space_group": "P2_1/m", "property": "Bader charges", "method": {"name": "r²SCAN+rVV10, with Bader's analysis of the density", "program": "our DFT code", "known_error": "In our tests on over 100 crystals, our DFT code's and VASP's mean charges of an element differed by 0.01 e in the median, and by about 0.3 e at most, in perchlorates, where our DFT code's match a calculation with all the electrons."}, "notes": ["A Bader charge is not an oxidation state: in a salt it's usually smaller, and in an alloy it also counts how the atoms share the space.", "Our own script averages the atoms' charges, and gives any maximum of the density on a bond between two like atoms of a non-metal or metalloid to those atoms.", "The remaining notes are on the crystal's structure and ground state.", "The gap in r²SCAN+rVV10 is typically 20 to 30% too narrow, by our tests."], "values": {"mean_charges_e": {"Cs": 0.84, "Ca": 1.55, "As": 1.19, "S": -0.9}, "mean_basin_volumes_Å3": {"Cs": 38.0, "Ca": 13.9, "As": 13.6, "S": 32.3}}, "structure": {"cell": {"a": 6.524, "b": 6.801, "c": 9.292, "beta": 108.73}, "sites": [["Cs", "2e", 0.232, 0.25, 0.4354], ["Ca", "2e", 0.2672, 0.25, 0.9523], ["As", "2e", 0.7059, 0.25, 0.8298], ["S", "2e", 0.8992, 0.25, 0.6797], ["S", "2e", 0.9107, 0.25, 0.0641], ["S", "4f", 0.5093, 0.4979, 0.2075]], "relaxed_in": "r²SCAN+rVV10", "starting_structure": "a calculated one from the Alexandria database"}, "ground_state": {"method": "r²SCAN+rVV10", "program": "our DFT code", "energy_above_hull_meV_per_atom": 0, "magnetic_order": "none"}, "run_times": {"this_property": ["Our DFT code, r²SCAN+rVV10 single point with Bader charges (14 atoms, 96 k-points): 23 s on 16 vCPUs (Intel Xeon)."]}}